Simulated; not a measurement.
{"step": "Mo(CO)* → Mo* + CO*", "face": "tetragonal MoSi₂(112)", "about": "Part of a network of reactions for the thermal atomic layer deposition of MoSi2 on itself. The slab was cut from the crystal at rev-vdW-DF2's lattice (a = 3.215, c = 7.867 Å), and is 8.3 Å thick, with its lowest 57% of atoms held and Si outermost. In rev-vdW-DF2 it had the lowest surface energy of 19 endings of 9 low-index faces that aren't polar, each in its smallest cell, at chemical potentials midway between those of the film's equilibria with its two neighbouring solids. In rev-vdW-DF2's tests of this slab with Cl, CO and an adatom, a finer k-mesh than the energies' moved an energy of adsorption by up to 0.02 eV (1.8%), a wider cell (where the site was the same) by 0.03 eV (2.3%), and more held layers by 0.09 eV (7.4%), where the percentages are of those energies' mean size. Its outer atoms shift off their symmetric places, in patterns that lie within 0.02 eV a cell of one another. The film is taken to be this form of the crystal, though it may grow in another, or be amorphous.", "method": "Plane-wave PAW DFT in our DFT code. rev-vdW-DF2 made the structures and vibrations, from starts that learned potentials proposed, and r²SCAN+rVV10, optB88-vdW and RPBE are single points on those structures. optB88-vdW is close kin to rev-vdW-DF2, so their agreement shows little, and RPBE has no dispersion, so it binds large fragments too weakly. A star marks what is adsorbed. Each fragment is alone in its cell on a clean face, where a film that grows is crowded and rough. Energies are electronic, with no zero-point energy unless they say so. The slab is Mo24Si60, with its lowest 48 atoms held, in a cell of 1.24 nm² by 25 Å, with a dipole correction. Its k-mesh is 2×2 shifted for structures and 3×3 for energies, which are extrapolated from a Gaussian smearing of 0.2 eV. Each energy had a search for lower electronic states. rev-vdW-DF2's also tested for a magnet, and the other methods have spin only where it found one. Wavenumbers are with the slab held still, so by the reduced mass the stretch of a bond to one of its atoms is too low, by up to about half where that atom is much the lighter. Reactants and products are each at their lowest found, and apart, from runs that aren't among those timed here. Atoms count as bonded within 1.22 times the sum of their covalent radii plus 0.1 Å, and hollows of different stacking aren't told apart.", "search": "The learned potential PET-MAD began 18 scans and 40 guesses with the bonds half made, and refined the lowest, which it also tried at 24 other places. Another learned potential climbed from 32 copies of the lowest tops. DFT tried 2 of the lowest paths, and a lower one may exist. Moves between sites and conformers are taken to be faster than the step. One calculator jumped between all these structures, which is the likely cause of any warning on its trajectory's energy.", "known_errors": ["Against 15 barriers of small molecules on Ru, Rh, Ir and NiAl, derived from measurements (three are those of functionals that match molecular beams, one of them RPBE), the mean absolute error was 0.41 eV (46% of the mean size) in rev-vdW-DF2, 0.50 (55%) in r²SCAN+rVV10, 0.35 (39%) in optB88-vdW and 0.16 (18%) in RPBE. On average rev-vdW-DF2 put the 7 from the gas 0.56 eV (77%) too low, the 5 splittings on the surface 0.29 eV (31%) too low and the 3 recombinations 0.28 eV (22%) too high. In rev-vdW-DF2, 29 differences between them of over 0.2 eV (0.87 on average) were 58% off, and 86% had the right sign. So rev-vdW-DF2 missed our pass mark (0.2 eV and 25%, with differences under 50% off and 85% right in sign). RPBE met it. Trends between faces are barely tested. No measured case had a halogen, a precursor or a large ligand, or was on Mo or a silicide.", "In all 26 whole reactions that were checked against tabulated enthalpies (of metal halides, carbonyls and RuO₄), all four methods put the way from the gaseous precursor to the film too far uphill, by a mean 1.6 to 1.9 eV a molecule (47% to 57% of the mean size). Their spread doesn't show this error, and how it's shared among the steps is unknown.", "A random 162 steps were searched again on PET-MAD alone, about three times as hard and from another seed. In rev-vdW-DF2 its top was over 0.1 eV lower (about 14% of a typical barrier) in 24, and that much higher in 11. Only 10 of the lower ones were converged saddles that lead to the products, and those were at most 0.5 eV lower.", "As a test of the program alone, VASP made r²SCAN+rVV10 single points on the same structures for 1099 steps of smaller fragments without spin. Its barriers differed from our DFT code's by a mean 0.004 eV (0.6% of their mean size), and by at most 0.03."], "outcome": "The top is a saddle that was converged on DFT's forces, with a negative curvature along its mode. DFT relaxations from its two sides gave the structures before and after it. Those could stop at 0.05 eV/Å, so either may be a shelf and no true minimum.", "top_above_the_reactants_eV": {"rev-vdW-DF2": 1.16, "r²SCAN+rVV10": 1.27, "optB88-vdW": 1.18, "RPBE": 1.35, "range": "0.19 eV, 15% of their mean size (0.11 eV without RPBE)"}, "reaction_energy_eV": {"rev-vdW-DF2": 1.21, "r²SCAN+rVV10": 1.37, "optB88-vdW": 1.21, "RPBE": 1.33, "range": "0.16 eV, 13% of their mean size (0.16 eV without RPBE)", "signs": "agree"}, "rates": {"about": "By transition-state theory, at kT/h over the highest in free energy of the top and the two sides, with no tunnelling, diffusion or count of equivalent paths. Where two fragments meet, a constant is per site, and is to be multiplied by both coverages. The adsorbate's atoms vibrate harmonically on a rigid slab, with imaginary modes and those under 50 cm⁻¹ raised to that, which understates the entropy of what is loosely bound.", "°C": [200, 300, 400], "forward": {"rev-vdW-DF2_zero_point_change_to_the_top_eV": -0.02, "rev-vdW-DF2_prefactor_over_the_top_at_300_°C_per_s": "8.9e+11", "log10_rate_constant_per_s": {"rev-vdW-DF2": [-0.3, 1.9, 3.4], "r²SCAN+rVV10": [-2.0, 0.7, 2.5], "optB88-vdW": [-0.5, 1.7, 3.2], "RPBE": [-2.2, 0.2, 2.0], "range": [1.9, 1.7, 1.4], "range_without_RPBE": [1.7, 1.2, 0.9]}}, "backward": {"rev-vdW-DF2_zero_point_change_to_the_top_eV": -0.02, "rev-vdW-DF2_prefactor_over_the_top_at_300_°C_per_s": "1.9e+12", "log10_rate_constant_per_s": {"rev-vdW-DF2": [13.0, 13.0, 12.9], "r²SCAN+rVV10": [13.0, 13.1, 13.1], "optB88-vdW": [12.8, 12.7, 12.7], "RPBE": [12.3, 12.3, 12.3], "range": [0.7, 0.8, 0.8], "range_without_RPBE": [0.2, 0.4, 0.4]}}}, "in_rev-vdW-DF2": {"apart": {"Mo(CO)*": "Mo to 2 Mo and 5 Si", "Mo*": "Mo to 2 Mo and 5 Si", "CO*": "C to 1 Mo"}, "along_the_path": {"before": {"eV_against_the_top_on_the_structures_mesh": -0.01, "parting_Mo1–C2_Å": 2.33, "bonded": "Mo to 2 Mo and 5 Si; C to 1 Mo and 1 Si"}, "top": {"eV_against_the_top_on_the_structures_mesh": 0.0, "parting_Mo1–C2_Å": 2.63, "bonded": "Mo to 2 Mo and 5 Si; C to 1 Mo"}, "after": {"eV_against_the_top_on_the_structures_mesh": -0.05, "parting_Mo1–C2_Å": 3.25, "bonded": "Mo to 2 Mo and 5 Si; C to 1 Mo"}}, "at_the_top": {"bonds_to_the_slab_Å": {"Mo1–Si(s)": [2.45, 2.46, 2.47, 2.52, 2.52], "Mo1–Mo(s)": [3.12, 3.22], "C2–Mo(s)": [2.02]}, "own_bonds_Å": {"Mo1–C2": 2.63, "C2–O3": 1.18}, "bader_charge_e": -0.43, "bader_charges_e": {"Mo1": 0.12, "C2": 0.58, "O3": -1.12}, "work_function_eV": {"clean": 4.58, "with_it": 4.67}, "d_band_centre_of_the_bonded_atoms_when_clean_eV": -0.28, "largest_move_of_a_slab_atom_Å": 0.43, "wavenumbers_cm-1": "28i 108 160 173 211 306 364 400 1785", "structure_Å": "Mo1 0.00 0.00 0.70; C2 2.46 -0.89 1.01; O3 2.61 -0.87 2.18; Si(s) 0.03 0.07 -1.76; Mo(s) 2.51 -0.74 -1.00; Mo(s) -0.78 2.51 -1.16; Si(s) -1.62 -1.52 -0.50; Si(s) 1.55 1.69 -0.33; Si(s) 0.65 -2.30 0.14; Si(s) -2.25 0.86 0.14"}}, "notes": ["In rev-vdW-DF2, r²SCAN+rVV10 the top lies below the reactants or the products, so the barrier is only the rise to the higher of those."], "run_times": ["a search for a fragment's poses with the learned potential PET-MAD (87 atoms): 519 s on 16 vCPUs (AMD EPYC).", "a search for a step's saddles with the learned potential PET-MAD (87 atoms): 2,647 s on 16 vCPUs (AMD EPYC).", "rev-vdW-DF2 search for a saddle and its ends in our DFT code, with the learned potential PET-MAD choosing the steps, 2 runs (87 atoms): 241 to 1,643 s each on 16 vCPUs (AMD EPYC).", "rev-vdW-DF2 relaxation of a slab in our DFT code (84 atoms): 23 s on 16 vCPUs (AMD EPYC).", "rev-vdW-DF2 single point on a slab in our DFT code, with a search for lower electronic states, 3 runs (84 to 87 atoms): 16 to 257 s each on 16 vCPUs (AMD EPYC).", "r²SCAN+rVV10 single point on a slab in our DFT code, with a search for lower electronic states, 2 runs (84 to 87 atoms): 92 to 178 s each on 16 vCPUs (AMD EPYC).", "optB88-vdW single point on a slab in our DFT code, with a search for lower electronic states, 2 runs (84 to 87 atoms): 29 to 60 s each on 16 vCPUs (AMD EPYC).", "RPBE single point on a slab in our DFT code, with a search for lower electronic states, 2 runs (84 to 87 atoms): 41 to 42 s each on 16 vCPUs (AMD EPYC).", "searches for saddles and their ends with a learned potential, and not DFT (87 atoms): 40 s on one shared H100.", "rev-vdW-DF2 force constants of an adsorbate by finite differences in our DFT code (87 atoms): 343 s on 16 vCPUs (AMD EPYC)."]}